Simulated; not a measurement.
{"series": "a molecule that takes the H off one passivated site (at H105, a dangling bond on As, backed by one As, one Ga and one In) in a stack of Al₂O₃ on As-terminated In₀.₅Ga₀.₅As(001), by the molecule", "what_changes": "the molecule", "about": "These values are gathered from the members' own records, and the series may have further members that aren't given here. A pair of members is compared in the methods that have both. The methods disagree on it if two put it in opposite orders, each by more than any stated margin, and it's otherwise too close to tell if one is within that margin. Signs are counted likewise. A percentage is null where the mean size is within the margin. Agreement between methods doesn't show that they're right.", "quantities": [{"quantity": "the barrier from the start, in eV", "methods_and_checks": [{"for": ["HF"], "about": "Plane-wave PAW DFT, with waves that fade out about a cutoff of 510 eV and end at 561, the one k-point (¼, ¼, ¼) and 0.01 eV of Gaussian smearing. A learned potential proposed each route, and r²SCAN and HSE06 each relaxed its ends and its elastic band, unless a member's note says otherwise. The other hybrids are single points on HSE06's path, and the other functionals on r²SCAN's. Each member has its own lowest route, so the partner atoms can differ, as well as what the series changes. A route has a start and an end. Each is this route's own local minimum, with the reactants or the products side by side, and their lowest form can lie well under it. A site alone was relaxed once from the clean stack's structure, with no search for lower forms. Against 10 measured activation energies of H₂'s reaction with dangling bonds and of the H's loss, with zero-point terms, HSE06 was 0.35 eV off on average (16% of their size). That missed our marks, but beat predicting no change between like cases. The others' mean misses were: HISS 0.36 eV (17%), r²SCAN 0.39 eV (18%). At the Si and Ge of a channel, its barriers counted from H₂ in the gas were on average 0.33 eV too low (21%), and its energies to free an H atom 0.48 eV too high (18%). Some of the measured barriers count from H₂ dissolved in the oxide, which could move that first error by 0.1 eV (6%) either way. Those are all in Si, SiGe, SiC or SiO₂, and no other material's, passivant's or step's energy was checked. On Al₂O₃ on As-terminated In₀.₅Ga₀.₅As(001): Its faces' As was allowed to bond to the film's metal but not to O, which sets a large dipole. Seven As atoms there are threefold. In HSE06 the film's bands, and probably its defects' levels with them, lie 1.7 eV lower against the channel than on a cation-terminated (001) face, and the barrier for electrons is 1.1 eV in place of 2.8. Measured barriers are nearer the latter."}, {"for": ["H₂", "H₂O", "NH₃"], "about": "Plane-wave PAW DFT, with waves that fade out about a cutoff of 510 eV and end at 561, the one k-point (¼, ¼, ¼) and 0.01 eV of Gaussian smearing. A learned potential proposed each route, and r²SCAN and HSE06 each relaxed its ends and its elastic band, unless a member's note says otherwise. The other hybrids are single points on HSE06's path, and the other functionals on r²SCAN's. Each member has its own lowest route, so the partner atoms can differ, as well as what the series changes. A route has a start and an end. Each is this route's own local minimum, with the reactants or the products side by side, and their lowest form can lie well under it. Against 10 measured activation energies of H₂'s reaction with dangling bonds and of the H's loss, with zero-point terms, HSE06 was 0.35 eV off on average (16% of their size). That missed our marks, but beat predicting no change between like cases. The others' mean misses were: HISS 0.36 eV (17%), r²SCAN 0.39 eV (18%). At the Si and Ge of a channel, its barriers counted from H₂ in the gas were on average 0.33 eV too low (21%), and its energies to free an H atom 0.48 eV too high (18%). Some of the measured barriers count from H₂ dissolved in the oxide, which could move that first error by 0.1 eV (6%) either way. Those are all in Si, SiGe, SiC or SiO₂, and no other material's, passivant's or step's energy was checked. On Al₂O₃ on As-terminated In₀.₅Ga₀.₅As(001): Its faces' As was allowed to bond to the film's metal but not to O, which sets a large dipole. Seven As atoms there are threefold. In HSE06 the film's bands, and probably its defects' levels with them, lie 1.7 eV lower against the channel than on a cation-terminated (001) face, and the barrier for electrons is 1.1 eV in place of 2.8. Measured barriers are nearer the latter."}], "members": [{"member": "HF", "note": "In HSE06 and r²SCAN the program warned that an end may lie above its minimum, which would make the barrier from it too low. In HSE06 the path passes a well of at least 0.23 eV, so it is more than one step, and only one of its tops was climbed. In HSE06 the path dips at least 0.13 eV under its start on that side of the top, so the barrier from that dip is higher. In r²SCAN the path passes a well of at least 0.31 eV, so it is more than one step, and only one of its tops was climbed. In r²SCAN the path dips at least 0.19 eV under its start on that side of the top, so the barrier from that dip is higher.", "HSE06": 1.5, "HISS": 1.62, "r²SCAN": 1.32, "r²SCAN+rVV10": 1.33, "RPBE": 1.13}, {"member": "H₂", "HSE06": 2.28, "HISS": 2.53, "r²SCAN": 2.14, "r²SCAN+rVV10": 2.14, "RPBE": 2.05}, {"member": "H₂O", "note": "In HSE06 and r²SCAN the program warned that an end may lie above its minimum, which would make the barrier from it too low. In HSE06 the path passes a well of at least 0.60 eV, so it is more than one step, and only one of its tops was climbed. In r²SCAN the path passes a well of at least 0.71 eV, so it is more than one step, and only one of its tops was climbed. In r²SCAN the path dips at least 0.06 eV under its end on that side of the top, so the barrier from that dip is higher.", "HSE06": 1.72, "HISS": 1.89, "r²SCAN": 1.59, "r²SCAN+rVV10": 1.6, "RPBE": 1.38}, {"member": "NH₃", "note": "In HSE06 and r²SCAN an atom over 5 Å away moves by over 0.4 Å between the ends, so the energies may include a change in the stack itself. The two paths differ in whether O167–Al173 changes, so some of the functionals' spread may come from that.", "HSE06": 2.17, "HISS": 2.44, "r²SCAN": 2.08, "r²SCAN+rVV10": 2.06, "RPBE": 1.78}], "agreement": {"margin": 0.05, "all methods": {"on_each_member's_sign": {"agree": 4, "disagree": 0}, "on_each_pair's_order": {"agree": 6, "disagree": 0}}, "HISS against HSE06": {"on_each_member's_sign": {"agree": 4, "disagree": 0}, "on_each_pair's_order": {"agree": 6, "disagree": 0}, "mean_difference": 0.203, "mean_absolute_difference_as_percent_of_the_mean_size": 10.6, "mean_absolute_difference_in_changes_between_members_as_percent_of_their_mean_size": 19.0}, "r²SCAN against HSE06": {"on_each_member's_sign": {"agree": 4, "disagree": 0}, "on_each_pair's_order": {"agree": 6, "disagree": 0}, "mean_difference": -0.135, "mean_absolute_difference_as_percent_of_the_mean_size": 7.0, "mean_absolute_difference_in_changes_between_members_as_percent_of_their_mean_size": 10.0}, "r²SCAN+rVV10 against HSE06": {"on_each_member's_sign": {"agree": 4, "disagree": 0}, "on_each_pair's_order": {"agree": 6, "disagree": 0}, "mean_difference": -0.135, "mean_absolute_difference_as_percent_of_the_mean_size": 7.0, "mean_absolute_difference_in_changes_between_members_as_percent_of_their_mean_size": 7.2}, "RPBE against HSE06": {"on_each_member's_sign": {"agree": 4, "disagree": 0}, "on_each_pair's_order": {"agree": 6, "disagree": 0}, "mean_difference": -0.333, "mean_absolute_difference_as_percent_of_the_mean_size": 17.3, "mean_absolute_difference_in_changes_between_members_as_percent_of_their_mean_size": 18.3}}}, {"quantity": "the reverse barrier, in eV", "methods_and_checks": [{"for": ["HF"], "about": "Plane-wave PAW DFT, with waves that fade out about a cutoff of 510 eV and end at 561, the one k-point (¼, ¼, ¼) and 0.01 eV of Gaussian smearing. A learned potential proposed each route, and r²SCAN and HSE06 each relaxed its ends and its elastic band, unless a member's note says otherwise. The other hybrids are single points on HSE06's path, and the other functionals on r²SCAN's. Each member has its own lowest route, so the partner atoms can differ, as well as what the series changes. A route has a start and an end. Each is this route's own local minimum, with the reactants or the products side by side, and their lowest form can lie well under it. A site alone was relaxed once from the clean stack's structure, with no search for lower forms. Against 10 measured activation energies of H₂'s reaction with dangling bonds and of the H's loss, with zero-point terms, HSE06 was 0.35 eV off on average (16% of their size). That missed our marks, but beat predicting no change between like cases. The others' mean misses were: HISS 0.36 eV (17%), r²SCAN 0.39 eV (18%). At the Si and Ge of a channel, its barriers counted from H₂ in the gas were on average 0.33 eV too low (21%), and its energies to free an H atom 0.48 eV too high (18%). Some of the measured barriers count from H₂ dissolved in the oxide, which could move that first error by 0.1 eV (6%) either way. Those are all in Si, SiGe, SiC or SiO₂, and no other material's, passivant's or step's energy was checked. On Al₂O₃ on As-terminated In₀.₅Ga₀.₅As(001): Its faces' As was allowed to bond to the film's metal but not to O, which sets a large dipole. Seven As atoms there are threefold. In HSE06 the film's bands, and probably its defects' levels with them, lie 1.7 eV lower against the channel than on a cation-terminated (001) face, and the barrier for electrons is 1.1 eV in place of 2.8. Measured barriers are nearer the latter."}, {"for": ["H₂", "H₂O", "NH₃"], "about": "Plane-wave PAW DFT, with waves that fade out about a cutoff of 510 eV and end at 561, the one k-point (¼, ¼, ¼) and 0.01 eV of Gaussian smearing. A learned potential proposed each route, and r²SCAN and HSE06 each relaxed its ends and its elastic band, unless a member's note says otherwise. The other hybrids are single points on HSE06's path, and the other functionals on r²SCAN's. Each member has its own lowest route, so the partner atoms can differ, as well as what the series changes. A route has a start and an end. Each is this route's own local minimum, with the reactants or the products side by side, and their lowest form can lie well under it. Against 10 measured activation energies of H₂'s reaction with dangling bonds and of the H's loss, with zero-point terms, HSE06 was 0.35 eV off on average (16% of their size). That missed our marks, but beat predicting no change between like cases. The others' mean misses were: HISS 0.36 eV (17%), r²SCAN 0.39 eV (18%). At the Si and Ge of a channel, its barriers counted from H₂ in the gas were on average 0.33 eV too low (21%), and its energies to free an H atom 0.48 eV too high (18%). Some of the measured barriers count from H₂ dissolved in the oxide, which could move that first error by 0.1 eV (6%) either way. Those are all in Si, SiGe, SiC or SiO₂, and no other material's, passivant's or step's energy was checked. On Al₂O₃ on As-terminated In₀.₅Ga₀.₅As(001): Its faces' As was allowed to bond to the film's metal but not to O, which sets a large dipole. Seven As atoms there are threefold. In HSE06 the film's bands, and probably its defects' levels with them, lie 1.7 eV lower against the channel than on a cation-terminated (001) face, and the barrier for electrons is 1.1 eV in place of 2.8. Measured barriers are nearer the latter."}], "members": [{"member": "HF", "note": "In HSE06 and r²SCAN the program warned that an end may lie above its minimum, which would make the barrier from it too low. In HSE06 the path passes a well of at least 0.23 eV, so it is more than one step, and only one of its tops was climbed. In HSE06 the path dips at least 0.13 eV under its start on that side of the top, so the barrier from that dip is higher. In r²SCAN the path passes a well of at least 0.31 eV, so it is more than one step, and only one of its tops was climbed. In r²SCAN the path dips at least 0.19 eV under its start on that side of the top, so the barrier from that dip is higher.", "HSE06": 1.19, "HISS": 1.28, "r²SCAN": 1.08, "r²SCAN+rVV10": 1.09, "RPBE": 1.02}, {"member": "H₂", "HSE06": 1.75, "HISS": 1.98, "r²SCAN": 1.68, "r²SCAN+rVV10": 1.68, "RPBE": 1.57}, {"member": "H₂O", "note": "In HSE06 and r²SCAN the program warned that an end may lie above its minimum, which would make the barrier from it too low. In HSE06 the path passes a well of at least 0.60 eV, so it is more than one step, and only one of its tops was climbed. In r²SCAN the path passes a well of at least 0.71 eV, so it is more than one step, and only one of its tops was climbed. In r²SCAN the path dips at least 0.06 eV under its end on that side of the top, so the barrier from that dip is higher.", "HSE06": 1.16, "HISS": 1.19, "r²SCAN": 1.15, "r²SCAN+rVV10": 1.17, "RPBE": 1.25}, {"member": "NH₃", "note": "In HSE06 and r²SCAN an atom over 5 Å away moves by over 0.4 Å between the ends, so the energies may include a change in the stack itself. The two paths differ in whether O167–Al173 changes, so some of the functionals' spread may come from that.", "HSE06": 1.0, "HISS": 1.15, "r²SCAN": 0.98, "r²SCAN+rVV10": 0.97, "RPBE": 0.89}], "agreement": {"margin": 0.05, "all methods": {"on_each_member's_sign": {"agree": 4, "disagree": 0}, "on_each_pair's_order": {"agree": 4, "disagree": 1, "too_close_to_tell": 1}}, "HISS against HSE06": {"on_each_member's_sign": {"agree": 4, "disagree": 0}, "on_each_pair's_order": {"agree": 4, "disagree": 0, "too_close_to_tell": 2}, "mean_difference": 0.125, "mean_absolute_difference_as_percent_of_the_mean_size": 9.8, "mean_absolute_difference_in_changes_between_members_as_percent_of_their_mean_size": 28.9}, "r²SCAN against HSE06": {"on_each_member's_sign": {"agree": 4, "disagree": 0}, "on_each_pair's_order": {"agree": 5, "disagree": 0, "too_close_to_tell": 1}, "mean_difference": -0.0525, "mean_absolute_difference_as_percent_of_the_mean_size": 4.1, "mean_absolute_difference_in_changes_between_members_as_percent_of_their_mean_size": 15.4}, "r²SCAN+rVV10 against HSE06": {"on_each_member's_sign": {"agree": 4, "disagree": 0}, "on_each_pair's_order": {"agree": 5, "disagree": 0, "too_close_to_tell": 1}, "mean_difference": -0.0475, "mean_absolute_difference_as_percent_of_the_mean_size": 4.1, "mean_absolute_difference_in_changes_between_members_as_percent_of_their_mean_size": 16.2}, "RPBE against HSE06": {"on_each_member's_sign": {"agree": 4, "disagree": 0}, "on_each_pair's_order": {"agree": 5, "disagree": 0, "too_close_to_tell": 1}, "mean_difference": -0.0925, "mean_absolute_difference_as_percent_of_the_mean_size": 10.8, "mean_absolute_difference_in_changes_between_members_as_percent_of_their_mean_size": 38.2}}}, {"quantity": "the reaction energy, in eV", "methods_and_checks": [{"for": ["HF"], "about": "Plane-wave PAW DFT, with waves that fade out about a cutoff of 510 eV and end at 561, the one k-point (¼, ¼, ¼) and 0.01 eV of Gaussian smearing. A learned potential proposed each route, and r²SCAN and HSE06 each relaxed its ends and its elastic band, unless a member's note says otherwise. The other hybrids are single points on HSE06's path, and the other functionals on r²SCAN's. Each member has its own lowest route, so the partner atoms can differ, as well as what the series changes. A route has a start and an end. Each is this route's own local minimum, with the reactants or the products side by side, and their lowest form can lie well under it. A site alone was relaxed once from the clean stack's structure, with no search for lower forms. Against 10 measured activation energies of H₂'s reaction with dangling bonds and of the H's loss, with zero-point terms, HSE06 was 0.35 eV off on average (16% of their size). That missed our marks, but beat predicting no change between like cases. The others' mean misses were: HISS 0.36 eV (17%), r²SCAN 0.39 eV (18%). At the Si and Ge of a channel, its barriers counted from H₂ in the gas were on average 0.33 eV too low (21%), and its energies to free an H atom 0.48 eV too high (18%). Some of the measured barriers count from H₂ dissolved in the oxide, which could move that first error by 0.1 eV (6%) either way. Those are all in Si, SiGe, SiC or SiO₂, and no other material's, passivant's or step's energy was checked. On Al₂O₃ on As-terminated In₀.₅Ga₀.₅As(001): Its faces' As was allowed to bond to the film's metal but not to O, which sets a large dipole. Seven As atoms there are threefold. In HSE06 the film's bands, and probably its defects' levels with them, lie 1.7 eV lower against the channel than on a cation-terminated (001) face, and the barrier for electrons is 1.1 eV in place of 2.8. Measured barriers are nearer the latter."}, {"for": ["H₂", "H₂O", "NH₃"], "about": "Plane-wave PAW DFT, with waves that fade out about a cutoff of 510 eV and end at 561, the one k-point (¼, ¼, ¼) and 0.01 eV of Gaussian smearing. A learned potential proposed each route, and r²SCAN and HSE06 each relaxed its ends and its elastic band, unless a member's note says otherwise. The other hybrids are single points on HSE06's path, and the other functionals on r²SCAN's. Each member has its own lowest route, so the partner atoms can differ, as well as what the series changes. A route has a start and an end. Each is this route's own local minimum, with the reactants or the products side by side, and their lowest form can lie well under it. Against 10 measured activation energies of H₂'s reaction with dangling bonds and of the H's loss, with zero-point terms, HSE06 was 0.35 eV off on average (16% of their size). That missed our marks, but beat predicting no change between like cases. The others' mean misses were: HISS 0.36 eV (17%), r²SCAN 0.39 eV (18%). At the Si and Ge of a channel, its barriers counted from H₂ in the gas were on average 0.33 eV too low (21%), and its energies to free an H atom 0.48 eV too high (18%). Some of the measured barriers count from H₂ dissolved in the oxide, which could move that first error by 0.1 eV (6%) either way. Those are all in Si, SiGe, SiC or SiO₂, and no other material's, passivant's or step's energy was checked. On Al₂O₃ on As-terminated In₀.₅Ga₀.₅As(001): Its faces' As was allowed to bond to the film's metal but not to O, which sets a large dipole. Seven As atoms there are threefold. In HSE06 the film's bands, and probably its defects' levels with them, lie 1.7 eV lower against the channel than on a cation-terminated (001) face, and the barrier for electrons is 1.1 eV in place of 2.8. Measured barriers are nearer the latter."}], "members": [{"member": "HF", "note": "In HSE06 and r²SCAN the program warned that an end may lie above its minimum, which would make the barrier from it too low. In HSE06 the path passes a well of at least 0.23 eV, so it is more than one step, and only one of its tops was climbed. In HSE06 the path dips at least 0.13 eV under its start on that side of the top, so the barrier from that dip is higher. In r²SCAN the path passes a well of at least 0.31 eV, so it is more than one step, and only one of its tops was climbed. In r²SCAN the path dips at least 0.19 eV under its start on that side of the top, so the barrier from that dip is higher.", "HSE06": 0.31, "HISS": 0.33, "r²SCAN": 0.23, "r²SCAN+rVV10": 0.24, "RPBE": 0.11}, {"member": "H₂", "HSE06": 0.53, "HISS": 0.55, "r²SCAN": 0.46, "r²SCAN+rVV10": 0.46, "RPBE": 0.47}, {"member": "H₂O", "note": "In HSE06 and r²SCAN the program warned that an end may lie above its minimum, which would make the barrier from it too low. In HSE06 the path passes a well of at least 0.60 eV, so it is more than one step, and only one of its tops was climbed. In r²SCAN the path passes a well of at least 0.71 eV, so it is more than one step, and only one of its tops was climbed. In r²SCAN the path dips at least 0.06 eV under its end on that side of the top, so the barrier from that dip is higher.", "HSE06": 0.56, "HISS": 0.69, "r²SCAN": 0.44, "r²SCAN+rVV10": 0.43, "RPBE": 0.13}, {"member": "NH₃", "note": "In HSE06 and r²SCAN an atom over 5 Å away moves by over 0.4 Å between the ends, so the energies may include a change in the stack itself. The two paths differ in whether O167–Al173 changes, so some of the functionals' spread may come from that.", "HSE06": 1.18, "HISS": 1.29, "r²SCAN": 1.1, "r²SCAN+rVV10": 1.09, "RPBE": 0.89}], "agreement": {"margin": 0.05, "all methods": {"on_each_member's_sign": {"agree": 4, "disagree": 0}, "on_each_pair's_order": {"agree": 4, "disagree": 1, "too_close_to_tell": 1}}, "HISS against HSE06": {"on_each_member's_sign": {"agree": 4, "disagree": 0}, "on_each_pair's_order": {"agree": 5, "disagree": 0, "too_close_to_tell": 1}, "mean_difference": 0.07, "mean_absolute_difference_as_percent_of_the_mean_size": 10.9, "mean_absolute_difference_in_changes_between_members_as_percent_of_their_mean_size": 15.9}, "r²SCAN against HSE06": {"on_each_member's_sign": {"agree": 4, "disagree": 0}, "on_each_pair's_order": {"agree": 5, "disagree": 0, "too_close_to_tell": 1}, "mean_difference": -0.0875, "mean_absolute_difference_as_percent_of_the_mean_size": 13.6, "mean_absolute_difference_in_changes_between_members_as_percent_of_their_mean_size": 5.7}, "r²SCAN+rVV10 against HSE06": {"on_each_member's_sign": {"agree": 4, "disagree": 0}, "on_each_pair's_order": {"agree": 5, "disagree": 0, "too_close_to_tell": 1}, "mean_difference": -0.09, "mean_absolute_difference_as_percent_of_the_mean_size": 14.0, "mean_absolute_difference_in_changes_between_members_as_percent_of_their_mean_size": 7.6}, "RPBE against HSE06": {"on_each_member's_sign": {"agree": 4, "disagree": 0}, "on_each_pair's_order": {"agree": 4, "disagree": 0, "too_close_to_tell": 2}, "mean_difference": -0.245, "mean_absolute_difference_as_percent_of_the_mean_size": 38.0, "mean_absolute_difference_in_changes_between_members_as_percent_of_their_mean_size": 45.5}}}, {"quantity": "the top's height over the separated reactants, with the site neutral, any molecule in the gas and any carrier at the band edge of In₀.₅Ga₀.₅As, in eV", "methods_and_checks": [{"for": ["HF"], "about": "Plane-wave PAW DFT, with waves that fade out about a cutoff of 510 eV and end at 561, the one k-point (¼, ¼, ¼) and 0.01 eV of Gaussian smearing. A learned potential proposed each route, and r²SCAN and HSE06 each relaxed its ends and its elastic band, unless a member's note says otherwise. The other hybrids are single points on HSE06's path, and the other functionals on r²SCAN's. Each member has its own lowest route, so the partner atoms can differ, as well as what the series changes. A route has a start and an end. Each is this route's own local minimum, with the reactants or the products side by side, and their lowest form can lie well under it. A site alone was relaxed once from the clean stack's structure, with no search for lower forms. Against 10 measured activation energies of H₂'s reaction with dangling bonds and of the H's loss, with zero-point terms, HSE06 was 0.35 eV off on average (16% of their size). That missed our marks, but beat predicting no change between like cases. The others' mean misses were: HISS 0.36 eV (17%), r²SCAN 0.39 eV (18%). At the Si and Ge of a channel, its barriers counted from H₂ in the gas were on average 0.33 eV too low (21%), and its energies to free an H atom 0.48 eV too high (18%). Some of the measured barriers count from H₂ dissolved in the oxide, which could move that first error by 0.1 eV (6%) either way. Those are all in Si, SiGe, SiC or SiO₂, and no other material's, passivant's or step's energy was checked. On Al₂O₃ on As-terminated In₀.₅Ga₀.₅As(001): Its faces' As was allowed to bond to the film's metal but not to O, which sets a large dipole. Seven As atoms there are threefold. In HSE06 the film's bands, and probably its defects' levels with them, lie 1.7 eV lower against the channel than on a cation-terminated (001) face, and the barrier for electrons is 1.1 eV in place of 2.8. Measured barriers are nearer the latter."}, {"for": ["H₂", "H₂O", "NH₃"], "about": "Plane-wave PAW DFT, with waves that fade out about a cutoff of 510 eV and end at 561, the one k-point (¼, ¼, ¼) and 0.01 eV of Gaussian smearing. A learned potential proposed each route, and r²SCAN and HSE06 each relaxed its ends and its elastic band, unless a member's note says otherwise. The other hybrids are single points on HSE06's path, and the other functionals on r²SCAN's. Each member has its own lowest route, so the partner atoms can differ, as well as what the series changes. A route has a start and an end. Each is this route's own local minimum, with the reactants or the products side by side, and their lowest form can lie well under it. Against 10 measured activation energies of H₂'s reaction with dangling bonds and of the H's loss, with zero-point terms, HSE06 was 0.35 eV off on average (16% of their size). That missed our marks, but beat predicting no change between like cases. The others' mean misses were: HISS 0.36 eV (17%), r²SCAN 0.39 eV (18%). At the Si and Ge of a channel, its barriers counted from H₂ in the gas were on average 0.33 eV too low (21%), and its energies to free an H atom 0.48 eV too high (18%). Some of the measured barriers count from H₂ dissolved in the oxide, which could move that first error by 0.1 eV (6%) either way. Those are all in Si, SiGe, SiC or SiO₂, and no other material's, passivant's or step's energy was checked. On Al₂O₃ on As-terminated In₀.₅Ga₀.₅As(001): Its faces' As was allowed to bond to the film's metal but not to O, which sets a large dipole. Seven As atoms there are threefold. In HSE06 the film's bands, and probably its defects' levels with them, lie 1.7 eV lower against the channel than on a cation-terminated (001) face, and the barrier for electrons is 1.1 eV in place of 2.8. Measured barriers are nearer the latter."}], "members": [{"member": "HF", "note": "In HSE06 and r²SCAN the program warned that an end may lie above its minimum, which would make the barrier from it too low. In HSE06 the path passes a well of at least 0.23 eV, so it is more than one step, and only one of its tops was climbed. In HSE06 the path dips at least 0.13 eV under its start on that side of the top, so the barrier from that dip is higher. In r²SCAN the path passes a well of at least 0.31 eV, so it is more than one step, and only one of its tops was climbed. In r²SCAN the path dips at least 0.19 eV under its start on that side of the top, so the barrier from that dip is higher.", "HSE06": 1.59, "HISS": 1.65, "r²SCAN": 1.2, "r²SCAN+rVV10": 1.05, "RPBE": 1.57}, {"member": "H₂", "HSE06": 2.45, "HISS": 2.65, "r²SCAN": 2.26, "r²SCAN+rVV10": 2.15, "RPBE": 2.47}, {"member": "H₂O", "note": "In HSE06 and r²SCAN the program warned that an end may lie above its minimum, which would make the barrier from it too low. In HSE06 the path passes a well of at least 0.60 eV, so it is more than one step, and only one of its tops was climbed. In r²SCAN the path passes a well of at least 0.71 eV, so it is more than one step, and only one of its tops was climbed. In r²SCAN the path dips at least 0.06 eV under its end on that side of the top, so the barrier from that dip is higher.", "HSE06": 1.54, "HISS": 1.58, "r²SCAN": 1.19, "r²SCAN+rVV10": 0.98, "RPBE": 1.79}, {"member": "NH₃", "note": "In HSE06 and r²SCAN an atom over 5 Å away moves by over 0.4 Å between the ends, so the energies may include a change in the stack itself. The two paths differ in whether O167–Al173 changes, so some of the functionals' spread may come from that.", "HSE06": 1.69, "HISS": 1.84, "r²SCAN": 1.37, "r²SCAN+rVV10": 1.09, "RPBE": 1.92}], "agreement": {"margin": 0.05, "all methods": {"on_each_member's_sign": {"agree": 4, "disagree": 0}, "on_each_pair's_order": {"agree": 4, "disagree": 1, "too_close_to_tell": 1}}, "HISS against HSE06": {"on_each_member's_sign": {"agree": 4, "disagree": 0}, "on_each_pair's_order": {"agree": 5, "disagree": 0, "too_close_to_tell": 1}, "mean_difference": 0.112, "mean_absolute_difference_as_percent_of_the_mean_size": 6.2, "mean_absolute_difference_in_changes_between_members_as_percent_of_their_mean_size": 20.1}, "r²SCAN against HSE06": {"on_each_member's_sign": {"agree": 4, "disagree": 0}, "on_each_pair's_order": {"agree": 5, "disagree": 0, "too_close_to_tell": 1}, "mean_difference": -0.313, "mean_absolute_difference_as_percent_of_the_mean_size": 17.2, "mean_absolute_difference_in_changes_between_members_as_percent_of_their_mean_size": 22.3}, "r²SCAN+rVV10 against HSE06": {"on_each_member's_sign": {"agree": 4, "disagree": 0}, "on_each_pair's_order": {"agree": 4, "disagree": 0, "too_close_to_tell": 2}, "mean_difference": -0.5, "mean_absolute_difference_as_percent_of_the_mean_size": 27.5, "mean_absolute_difference_in_changes_between_members_as_percent_of_their_mean_size": 32.5}, "RPBE against HSE06": {"on_each_member's_sign": {"agree": 4, "disagree": 0}, "on_each_pair's_order": {"agree": 5, "disagree": 0, "too_close_to_tell": 1}, "mean_difference": 0.12, "mean_absolute_difference_as_percent_of_the_mean_size": 7.2, "mean_absolute_difference_in_changes_between_members_as_percent_of_their_mean_size": 36.0}}}]}